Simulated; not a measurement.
{"material": "Gd on AlAs(110)", "family": "semiconductors under one contact", "design": {"semiconductor": "AlAs", "face": "(110)", "contact": "Gd"}, "name": "Gd on AlAs(110)", "semiconductor": "AlAs", "semiconductor_face": "(110)", "contact": "Gd", "contact_structure": "hcp", "contact_space_group": "P6_3/mmc", "spin": "none, so any magnetic order is left out", "terminating_element": null, "segregated_element": null, "method": "Periodic cells of alternating semiconductor and contact, each with two interfaces and its own orientation of the contact, which takes the strain. The learned potential PET-MAD chose each cell's endings and arrangement. Our DFT code then relaxed all but the semiconductor's middle in r²SCAN (PAW, 480 eV). A barrier joins r²SCAN's Fermi level to the bulk's HSE06 band edges through the electrostatic potential in that middle, with spin–orbit coupling in the valence edge. It and the interface energy are means of the cell's two interfaces. The interface energy is against the bulk semiconductor and the strained contact, whose strain energy is the learned potential's, at the chemical potentials given, which are in the middle of any range that is left free, and against the pure element for any added atoms. That with no reservoir has each cell at the potentials that favour it least, of those that the two crystals allow. A relaxation has settled once its forces are under 0.12 eV/Å and the next step promises under 0.03 eV, or once they are under 0.35 eV/Å and two steps have gained under 0.03 eV.", "check_against_measurements": {"summary": "The calculated electron barriers were compared with 84 published values, for cleanly laid metals and a few silicides on 16 semiconductors, and their difference between two semiconductors under one contact was 0.42 eV off (root mean square), or 0.38 eV without two partly finished cases. Diamond, SiC, GaN and ZnO were then set aside, as their barriers had been 0.6 to 1.2 eV off in separate checks of changing the contact, and on the other eleven it was 0.30 eV off, against 0.58 eV for predicting none, with barriers that were 0.16 eV too low on average, and nearly 0.4 eV on ZnS, ZnTe and CdTe. The difference between two contacts on one III–V crystal was worse than predicting none, and so was that between two nitrides or other such compounds on Si or Ge. On Ge, counting a later comparison, six of the seven contacts that were calculated under 0.35 eV measure 0.49 to 0.60. The ordered alloys, InAs, GaSb, AlSb, AlP, BP, BAs, BeTe, CdSe, the polar faces of CdS, compound contacts on any of these but Si and Ge, hole barriers, interface energies and the effect of changing the face are unchecked.", "properties": {"electron barrier": {"bar": "missed, with an error in a change of 0.42 eV, against a bar of 0.40 and 1.50 for predicting no change, once two partly finished cases are counted", "least_change_taken_as_resolved": "0.45 eV"}}, "failed": {"a barrier's change between two contacts on one III–V crystal": "an error in a change of 0.22 eV, against a bar of 0.40 and 0.17 for predicting no change", "a barrier's change between two nitrides or other such compounds on Si or Ge": "an error in a change of 0.36 eV, against a bar of 0.40 and 0.26 for predicting no change"}}, "known_limit": "Where our DFT code holds a lanthanide's 4f shell in the core, it uses pslibrary's PAW files with an added f projector. That projector was set by agreement with VASP, so a repeat in VASP isn't wholly independent.", "notes": ["arsenic's chemical potential is against its layers as r²SCAN relaxed them, which lie much further apart than in grey arsenic", "the 4f electrons of Gd are held in the core, as for a trivalent atom", "every interface is clean and at 0 K; the search lets the outer 3 to 4 Å of each crystal mix, which for a reactive metal can take up most or all of the contact, as that may be only 11 Å thick", "the search is short and can miss the lowest arrangement, and the barriers have no image lowering or band bending", "the k-mesh is shifted to leave out the zone's centre, so states at a band's very edge aren't sampled; a negative barrier means that the Fermi level lies in the band, and its size is rough", "VASP supplied the band edges' small steps from the k-mesh to the true extrema, and the spin–orbit shift", "the learned potential was given Y in place of Gd"], "caution": "Some of these results are doubtful; see the notes after them.", "electron_barrier_eV": 0.7, "hole_barrier_eV": 1.3, "hse06_band_gap_eV": 1.99, "interface_energy_J_per_m2": -1.94, "interface_energy_with_no_reservoir_J_per_m2": -1.59, "values_are": "means over the cells", "cells_without_a_result": 0, "barrier_standard_error_eV": 0.15, "barrier_standard_error_is": "from the difference between a cell's two interfaces", "chemical_potentials_against_the_elements_eV": {"Al": -0.63, "As": -0.63, "Gd": 0.0}, "cells": [{"contact_face": "(0001)", "contact_strains_percent": [3.5, -5.6], "area_angstrom2": 113.9, "formula": "Al63As71Gd60", "electron_barrier_eV": 0.7, "hole_barrier_eV": 1.3, "interface_energy_J_per_m2": -1.94, "rough_electron_barriers_at_the_semiconductors_upper_and_lower_faces_from_the_field_in_its_middle_eV": [0.85, 0.55], "depth_of_the_deepest_atom_whose_bonding_differs_from_the_bulks_angstrom": 4.0, "k_mesh": [4, 2, 1], "largest_force_eV_per_angstrom": 0.072, "relaxation_settled": true, "thickest_mixed_layer_angstrom": 4.8, "contact_atoms": 60, "contact_atoms_over_3.6_angstrom_from_the_semiconductors": 20, "structure_from_the_learned_potential": {"lattice_angstrom": [[-8.028, 5.676, 0.0], [-4.014, -11.353, 0.0], [-0.844, -4.15, 42.906]], "species": ["Gd", "Gd", "Gd", "Gd", "Gd", "Gd", "Gd", "Gd", "Gd", "Gd", "As", "As", "As", "As", "As", "As", "Gd", "Gd", "Gd", "Gd", "Gd", "Gd", "Gd", "Gd", "Gd", "Al", "Al", "As", "Al", "As", "As", "Al", "As", "Al", "Gd", "As", "As", "As", "As", "As", "Al", "Al", "Al", "Al", "Al", "Al", "Al", "Al", "Al", "Al", "As", "As", "As", "As", "As", "Al", "As", "Al", "As", "Al", "As", "Al", "As", "Al", "As", "Al", "As", "Al", "As", "Al", "As", "Al", "As", "Al", "As", "Al", "As", "Al", "As", "Al", "As", "Al", "As", "Al", "As", "Al", "As", "Al", "As", "Al", "As", "Al", "As", "Al", "As", "Al", "As", "Al", "As", "Al", "As", "Al", "As", "Al", "As", "Al", "As", "Al", "As", "Al", "As", "Al", "As", "Al", "As", "Al", "As", "Al", "As", "Al", "As", "Al", "As", "Al", "As", "As", "As", "As", "Al", "As", "Al", "As", "Al", "Al", "Al", "Al", "Al", "As", "Al", "Al", "Al", "As", "As", "Gd", "As", "Al", "Gd", "Al", "As", "Gd", "Al", "Gd", "Gd", "Gd", "Gd", "Gd", "Gd", "Gd", "As", "As", "As", "As", "As", "As", "Gd", "Gd", "Gd", "Gd", "Gd", "Gd", "Gd", "Gd", "Gd", "Gd", "Gd", "Gd", "Gd", "Gd", "Gd", "Gd", "Gd", "Gd", "Gd", "Gd", "Gd", "Gd", "Gd", "Gd", "Gd", "Gd", "Gd", "Gd", "Gd", "Gd"], "cartesian_positions_angstrom": [[-1.834, -2.898, -18.23], [-5.416, -1.592, -18.075], [-7.544, -7.481, -17.894], [-9.25, -0.661, -17.964], [-3.595, -8.885, -17.89], [-7.103, 4.936, -17.975], [-6.449, 1.697, -18.0], [-2.538, 0.517, -17.842], [-8.021, -3.958, -17.454], [-4.552, -5.102, -17.172], [-4.805, 0.547, -16.05], [-9.795, -2.448, -15.779], [-1.95, -4.399, -15.781], [-0.575, 0.449, -15.659], [-5.919, -3.062, -15.644], [-6.832, -6.316, -15.504], [-3.46, -1.848, -15.265], [-7.308, -0.684, -14.928], [-8.015, 3.255, -14.891], [-9.853, -5.125, -14.734], [-4.498, -8.034, -14.701], [-4.409, 2.773, -14.366], [-6.258, -4.634, -13.287], [-2.016, -4.957, -12.941], [-1.135, 0.349, -12.796], [-6.897, 1.572, -12.749], [-6.581, 4.305, -12.549], [-2.885, -1.962, -12.597], [-10.307, -3.134, -12.302], [-8.187, -1.559, -12.264], [-4.215, -6.651, -12.221], [-6.248, -8.217, -12.135], [-8.201, -6.505, -12.172], [-8.734, 3.155, -11.494], [-5.329, -1.369, -11.162], [-6.011, -4.051, -10.192], [-6.158, 1.325, -10.326], [-1.922, 1.514, -10.145], [-10.178, -4.148, -9.995], [-1.913, -4.266, -10.013], [-8.13, -0.214, -10.084], [-4.073, -5.535, -10.015], [-8.093, -5.432, -9.992], [-7.939, 5.487, -10.011], [-4.054, 0.878, -9.073], [-5.817, 2.722, -8.086], [-5.971, -8.464, -8.04], [-6.028, -2.86, -8.008], [-1.944, -2.831, -7.998], [-10.072, -2.816, -7.979], [-3.998, -1.436, -8.168], [-7.964, -7.005, -8.101], [-3.988, -7.018, -8.058], [-8.026, -1.47, -8.005], [-7.914, 4.161, -7.981], [-4.014, 0.0, -6.021], [-6.021, -4.257, -6.021], [-8.028, -5.676, -6.021], [-6.021, 1.419, -6.021], [0.0, 0.0, -6.021], [-2.007, -4.257, -6.021], [-4.014, -5.676, -6.021], [-6.021, -9.934, -6.021], [-8.028, 0.0, -6.021], [-10.034, -4.257, -6.021], [-6.021, -8.514, -4.014], [-4.014, -1.419, -4.014], [-6.021, -2.838, -4.014], [-8.028, -7.095, -4.014], [-10.034, -2.838, -4.014], [-8.028, 4.257, -4.014], [-2.007, -2.838, -4.014], [-4.014, -7.095, -4.014], [-6.021, 2.838, -4.014], [-8.028, -1.419, -4.014], [-4.014, -5.676, -2.007], [-2.007, 1.419, -2.007], [-4.014, 0.0, -2.007], [-6.021, -4.257, -2.007], [-8.028, 0.0, -2.007], [-10.034, -4.257, -2.007], [0.0, 0.0, -2.007], [-2.007, -4.257, -2.007], [-8.028, -5.676, -2.007], [-6.021, 1.419, -2.007], [-2.007, -2.838, 0.0], [-4.014, -7.095, 0.0], [-6.021, -8.514, 0.0], [-4.014, -1.419, 0.0], [-6.021, 2.838, 0.0], [-8.028, -1.419, 0.0], [-10.034, -2.838, 0.0], [-8.028, 4.257, 0.0], [-6.021, -2.838, 0.0], [-8.028, -7.095, 0.0], [0.0, 0.0, 2.007], [-2.007, -4.257, 2.007], [-4.014, -5.676, 2.007], [-2.007, 1.419, 2.007], [-8.028, -5.676, 2.007], [-6.021, 1.419, 2.007], [-8.028, 0.0, 2.007], [-10.034, -4.257, 2.007], [-4.014, 0.0, 2.007], [-6.021, -4.257, 2.007], [-10.034, -2.838, 4.014], [-8.028, 4.257, 4.014], [-2.007, -2.838, 4.014], [-4.014, -7.095, 4.014], [-6.021, -2.838, 4.014], [-8.028, -7.095, 4.014], [-6.021, 2.838, 4.014], [-8.028, -1.419, 4.014], [-6.021, -8.514, 4.014], [-4.014, -1.419, 4.014], [-8.028, 0.0, 6.021], [-10.034, -4.257, 6.021], [0.0, 0.0, 6.021], [-2.007, -4.257, 6.021], [-4.014, 0.0, 6.021], [-6.021, -4.257, 6.021], [-8.028, -5.676, 6.021], [-6.021, 1.419, 6.021], [-4.014, -5.676, 6.021], [-2.007, 1.419, 6.021], [-3.9, -7.138, 7.949], [-3.998, -1.349, 8.158], [-8.025, -7.125, 7.993], [-6.066, -2.685, 7.911], [-8.104, -1.349, 8.079], [-1.892, -2.789, 8.031], [-7.916, 4.282, 8.107], [-5.935, -8.519, 8.049], [-9.933, -3.066, 8.231], [-6.01, 2.606, 8.16], [-8.465, -5.073, 9.396], [-4.158, -5.423, 9.698], [-6.314, -4.002, 10.02], [-1.513, 1.579, 10.279], [-5.06, 0.453, 9.73], [-7.749, 0.064, 10.139], [-2.002, -4.138, 10.172], [-11.206, -3.194, 11.079], [-3.982, 3.084, 10.596], [-6.843, 2.59, 11.364], [-5.113, -7.286, 11.127], [-7.252, 5.328, 10.711], [-7.764, -2.237, 11.564], [-8.633, -5.859, 11.806], [-4.254, -2.452, 11.004], [-3.069, 0.15, 11.859], [-10.516, -0.473, 12.252], [-6.153, 0.171, 12.783], [-9.242, 3.179, 12.924], [-5.195, -9.064, 13.381], [-6.121, -5.138, 12.98], [-9.703, -3.924, 13.42], [-5.663, 3.68, 13.735], [-7.199, -2.611, 14.003], [-3.838, 1.482, 14.1], [-7.927, 5.537, 14.258], [-3.604, -3.852, 13.777], [-11.073, -1.838, 14.627], [-7.726, 1.583, 14.745], [-2.226, -0.003, 16.114], [-8.644, -1.044, 15.905], [-5.045, -2.382, 15.832], [-7.135, -7.943, 16.348], [-4.428, -5.72, 16.227], [-7.852, -4.56, 16.338], [-5.599, 1.013, 16.466], [-11.525, -3.718, 16.584], [-9.85, 2.248, 16.415], [-6.795, 4.263, 16.707], [-8.81, 4.318, 19.297], [-5.014, 3.045, 19.356], [-5.602, -9.387, 19.269], [-7.915, 0.938, 19.168], [-4.222, -0.371, 19.286], [-10.696, -1.39, 19.121], [-7.108, -2.474, 18.996], [-3.654, -3.726, 19.152], [-9.884, -4.866, 19.305], [-6.352, -5.989, 19.253], [-2.171, 0.008, 22.332], [-6.587, 4.478, 22.114], [-7.014, -7.982, 22.293], [-9.505, 2.265, 22.068], [-5.814, 1.152, 22.188], [-4.229, -5.627, 21.984], [-8.634, -1.09, 21.929], [-5.095, -2.28, 22.072], [-11.506, -3.412, 22.075], [-7.921, -4.483, 22.06]]}, "structure_relaxed_in_r2scan": {"lattice_angstrom": [[-8.028, 5.676, 0.0], [-4.014, -11.353, 0.0], [-0.84, -4.073, 42.989]], "species": ["Gd", "Gd", "Gd", "Gd", "Gd", "Gd", "Gd", "Gd", "Gd", "Gd", "As", "As", "As", "As", "As", "As", "Gd", "Gd", "Gd", "Gd", "Gd", "Gd", "Gd", "Gd", "Gd", "Al", "Al", "As", "Al", "As", "As", "Al", "As", "Al", "Gd", "As", "As", "As", "As", "As", "Al", "Al", "Al", "Al", "Al", "Al", "Al", "Al", "Al", "Al", "As", "As", "As", "As", "As", "Al", "As", "Al", "As", "Al", "As", "Al", "As", "Al", "As", "Al", "As", "Al", "As", "Al", "As", "Al", "As", "Al", "As", "Al", "As", "Al", "As", "Al", "As", "Al", "As", "Al", "As", "Al", "As", "Al", "As", "Al", "As", "Al", "As", "Al", "As", "Al", "As", "Al", "As", "Al", "As", "Al", "As", "Al", "As", "Al", "As", "Al", "As", "Al", "As", "Al", "As", "Al", "As", "Al", "As", "Al", "As", "Al", "As", "Al", "As", "Al", "As", "As", "As", "As", "Al", "As", "Al", "As", "Al", "Al", "Al", "Al", "Al", "As", "Al", "Al", "Al", "As", "As", "Gd", "As", "Al", "Gd", "Al", "As", "Gd", "Al", "Gd", "Gd", "Gd", "Gd", "Gd", "Gd", "Gd", "As", "As", "As", "As", "As", "As", "Gd", "Gd", "Gd", "Gd", "Gd", "Gd", "Gd", "Gd", "Gd", "Gd", "Gd", "Gd", "Gd", "Gd", "Gd", "Gd", "Gd", "Gd", "Gd", "Gd", "Gd", "Gd", "Gd", "Gd", "Gd", "Gd", "Gd", "Gd", "Gd", "Gd"], "cartesian_positions_angstrom": [[-1.873, -2.899, -18.35], [-5.377, -1.636, -18.146], [-7.652, -7.528, -17.87], [-9.292, -0.718, -17.987], [-3.577, -8.974, -17.88], [-7.127, 4.915, -18.012], [-6.554, 1.688, -18.105], [-2.537, 0.547, -17.916], [-7.992, -3.942, -17.401], [-4.563, -5.124, -17.195], [-4.849, 0.529, -16.168], [-9.795, -2.418, -15.665], [-1.868, -4.391, -15.833], [-0.579, 0.402, -15.645], [-5.818, -3.042, -15.63], [-6.867, -6.297, -15.496], [-3.347, -1.768, -15.291], [-7.266, -0.716, -14.916], [-7.927, 3.243, -14.909], [-9.784, -5.167, -14.687], [-4.526, -8.078, -14.725], [-4.398, 2.644, -14.363], [-6.175, -4.628, -13.272], [-2.072, -4.996, -13.012], [-1.048, 0.308, -12.759], [-6.84, 1.489, -12.717], [-6.49, 4.201, -12.564], [-2.842, -1.997, -12.602], [-10.378, -3.074, -12.293], [-8.25, -1.591, -12.26], [-4.228, -6.708, -12.183], [-6.248, -8.23, -12.099], [-8.157, -6.556, -12.134], [-8.7, 3.133, -11.524], [-5.342, -1.26, -11.358], [-6.0, -4.001, -10.204], [-6.194, 1.281, -10.264], [-1.911, 1.52, -10.148], [-10.183, -4.155, -10.017], [-1.896, -4.298, -10.03], [-8.146, -0.276, -10.069], [-4.082, -5.518, -10.01], [-8.073, -5.394, -9.997], [-7.962, 5.484, -9.967], [-4.037, 0.842, -9.092], [-5.774, 2.698, -8.096], [-6.035, -8.478, -8.053], [-6.015, -2.849, -8.02], [-1.929, -2.847, -8.015], [-10.098, -2.823, -7.993], [-3.98, -1.442, -8.126], [-7.984, -6.965, -8.102], [-4.029, -7.027, -8.055], [-8.042, -1.495, -7.975], [-7.9, 4.143, -7.952], [-4.014, 0.0, -6.021], [-6.021, -4.257, -6.021], [-8.028, -5.676, -6.021], [-6.021, 1.419, -6.021], [0.0, 0.0, -6.021], [-2.007, -4.257, -6.021], [-4.014, -5.676, -6.021], [-6.021, -9.934, -6.021], [-8.028, 0.0, -6.021], [-10.034, -4.257, -6.021], [-6.021, -8.514, -4.014], [-4.014, -1.419, -4.014], [-6.021, -2.838, -4.014], [-8.028, -7.095, -4.014], [-10.034, -2.838, -4.014], [-8.028, 4.257, -4.014], [-2.007, -2.838, -4.014], [-4.014, -7.095, -4.014], [-6.021, 2.838, -4.014], [-8.028, -1.419, -4.014], [-4.014, -5.676, -2.007], [-2.007, 1.419, -2.007], [-4.014, 0.0, -2.007], [-6.021, -4.257, -2.007], [-8.028, 0.0, -2.007], [-10.034, -4.257, -2.007], [0.0, 0.0, -2.007], [-2.007, -4.257, -2.007], [-8.028, -5.676, -2.007], [-6.021, 1.419, -2.007], [-2.007, -2.838, 0.0], [-4.014, -7.095, 0.0], [-6.021, -8.514, 0.0], [-4.014, -1.419, 0.0], [-6.021, 2.838, 0.0], [-8.028, -1.419, 0.0], [-10.034, -2.838, 0.0], [-8.028, 4.257, 0.0], [-6.021, -2.838, 0.0], [-8.028, -7.095, 0.0], [0.0, 0.0, 2.007], [-2.007, -4.257, 2.007], [-4.014, -5.676, 2.007], [-2.007, 1.419, 2.007], [-8.028, -5.676, 2.007], [-6.021, 1.419, 2.007], [-8.028, 0.0, 2.007], [-10.034, -4.257, 2.007], [-4.014, 0.0, 2.007], [-6.021, -4.257, 2.007], [-10.034, -2.838, 4.014], [-8.028, 4.257, 4.014], [-2.007, -2.838, 4.014], [-4.014, -7.095, 4.014], [-6.021, -2.838, 4.014], [-8.028, -7.095, 4.014], [-6.021, 2.838, 4.014], [-8.028, -1.419, 4.014], [-6.021, -8.514, 4.014], [-4.014, -1.419, 4.014], [-8.028, 0.0, 6.021], [-10.034, -4.257, 6.021], [0.0, 0.0, 6.021], [-2.007, -4.257, 6.021], [-4.014, 0.0, 6.021], [-6.021, -4.257, 6.021], [-8.028, -5.676, 6.021], [-6.021, 1.419, 6.021], [-4.014, -5.676, 6.021], [-2.007, 1.419, 6.021], [-3.888, -7.161, 7.906], [-3.997, -1.325, 8.14], [-8.04, -7.099, 8.003], [-6.048, -2.661, 7.901], [-8.109, -1.368, 8.058], [-1.916, -2.796, 8.028], [-7.932, 4.245, 8.043], [-5.944, -8.504, 8.059], [-9.931, -3.077, 8.226], [-6.013, 2.607, 8.173], [-8.423, -5.031, 9.448], [-4.084, -5.48, 9.676], [-6.214, -4.072, 9.927], [-1.492, 1.578, 10.306], [-5.138, 0.438, 9.752], [-7.791, 0.011, 10.139], [-1.946, -4.167, 10.116], [-11.236, -3.215, 11.116], [-3.986, 3.068, 10.574], [-6.817, 2.544, 11.327], [-5.1, -7.283, 11.161], [-7.245, 5.294, 10.63], [-7.768, -2.316, 11.55], [-8.658, -5.89, 11.784], [-4.175, -2.501, 10.946], [-3.077, 0.181, 11.852], [-10.475, -0.489, 12.278], [-6.191, 0.087, 12.76], [-9.191, 3.216, 12.94], [-5.229, -9.047, 13.456], [-6.131, -5.073, 12.879], [-9.709, -3.967, 13.438], [-5.616, 3.621, 13.75], [-7.204, -2.601, 14.034], [-3.852, 1.287, 14.163], [-7.893, 5.519, 14.346], [-3.577, -3.839, 13.745], [-11.058, -1.868, 14.69], [-7.707, 1.536, 14.707], [-2.197, -0.051, 16.229], [-8.638, -1.034, 15.931], [-4.979, -2.351, 15.853], [-7.198, -8.02, 16.476], [-4.506, -5.707, 16.182], [-7.865, -4.557, 16.335], [-5.682, 0.952, 16.607], [-11.583, -3.722, 16.692], [-9.792, 2.181, 16.462], [-6.728, 4.21, 16.818], [-8.762, 4.371, 19.395], [-4.997, 3.078, 19.518], [-5.628, -9.347, 19.442], [-7.925, 0.958, 19.267], [-4.157, -0.372, 19.409], [-10.677, -1.354, 19.145], [-7.053, -2.418, 18.97], [-3.635, -3.692, 19.121], [-9.868, -4.834, 19.38], [-6.38, -5.971, 19.227], [-2.169, 0.002, 22.445], [-6.588, 4.45, 22.23], [-7.034, -8.004, 22.429], [-9.567, 2.266, 22.072], [-5.814, 1.133, 22.173], [-4.271, -5.639, 21.863], [-8.634, -1.124, 21.895], [-5.11, -2.31, 22.09], [-11.518, -3.42, 22.125], [-7.922, -4.494, 22.048]]}}], "notes_on_the_results": {"notes": ["in cell 1 the two interfaces together are rich in the semiconductor's anions, as the search could choose among a face's endings and add atoms; a real contact with fewer to draw on could have another barrier", "in its cell the two crystals have mixed, so the interface isn't abrupt: the barrier there is that of the mixed layer found, and not of the contact's own crystal and face, and the interface energy includes the heat of that reaction, as far as this thin cell and short search let it go", "the search could add or remove atoms at the chemical potentials given, as if from a reservoir, and the interface energy includes what that gained; had the two crystals been their only source, with pure elements left over, the same cells would give −1.59 J/m², or less if those elements reacted in turn"]}, "run_times": ["structure search with the learned potential PET-MAD, 2 runs (194 to 199 atoms): 878 to 884 s each on 16 vCPUs (AMD EPYC).", "r²SCAN relaxation in our DFT code (194 atoms): 529 s on 60 vCPUs (AMD EPYC).", "r²SCAN single point in our DFT code (194 atoms): 489 s on 60 vCPUs (AMD EPYC)."]}